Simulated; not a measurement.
{"formula": "V2C", "space_group": "Pbcn", "property": "sound speeds, the Debye temperature, and rough estimates of the thermal conductivity", "method": {"name": "Christoffel's equation for sound, starting from the crystal as relaxed in PBE", "program": "dft", "run_in": "PBE", "by_quantity": ["Debye temperature, longitudinal speed of sound, transverse speed of sound: PBE, from the elastic constants"], "in_general": "The elastic constants, from strained cells in the ground state's own method, give the speeds and the Debye temperature. Cahill's model gives the conductivity of a glass, and Slack's formula a rough one for the crystal, with no scattering calculated and the anharmonicity guessed from Poisson's ratio. In our test on 51 measured crystals, with r²SCAN's elastic constants, Slack's was typically off by a factor of 2.6, either way. The ground state's own program gives the stresses. Our own scripts fit the elastic constants to them, and apply the published formulas."}, "values": {"longitudinal_sound_speed_of_a_polycrystal_in_km/s": 8.38, "shear_sound_speed_of_a_polycrystal_in_km/s": 4.57, "Debye_mean_of_the_sound_speeds_in_km/s": 5.09, "highest_sound_speed_in_any_direction_in_km/s": 8.58, "lowest_sound_speed_in_any_direction_in_km/s": 4.19, "acoustic_impedance_of_a_polycrystal_in_MRayl": 48.4, "Debye_temperature_from_the_elastic_constants_in_K": 683, "least_lattice_thermal_conductivity_at_300_K_by_Cahill's_model_in_W/(m_K)": 1.45, "lattice_thermal_conductivity_at_300_K_by_Slack's_formula_in_W/(m_K)": null}, "structure": {"cell": {"a": 4.547, "b": 5.73, "c": 5.029}, "sites": [["V", "8d", 0.246, 0.118, 0.0766], ["C", "4c", 0, 0.3729, 0.25]], "relaxed_in": "PBE", "starting_structure": "a measured one from the Crystallography Open Database"}, "notes_on_the_results": {"notes": ["Sound, from the elastic constants by the DFT code's PBE: in a polycrystal 8.38 km/s lengthwise and 4.57 in shear, from a bulk modulus of 244 GPa, a shear modulus of 121 GPa and a density of 5.77 g/cm³. Its acoustic impedance is 48.4 MRayl.", "The three waves' speeds in km/s are 8.37, 4.84 and 4.71 along a; 8.13, 4.84 and 4.39 along b; 8.51, 4.71 and 4.39 along c. Over all directions they range from 4.19 to 8.58.", "Debye temperature: 683 K, from a mean speed of 5.09 km/s, which is over the single crystal's directions and weights the slowest waves most.", "Cahill's model gives 1.45 W/(m K) at 300 K for the conductivity that its lattice would have as a glass, which is roughly the least that it could have.", "In PBE it is a metal, whose electrons carry and scatter heat, so Slack's estimate is left out."]}, "run_times": {"this_calculation": ["PBE relaxation in a fixed cell for the elastic constants, 6 runs (12 atoms, 2,520 k-points, 5 steps): 67 s to 2.5 min each on 16 vCPUs, summing to 8.9 min."]}}